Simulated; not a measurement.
{"title": "F₂ breaking the C–C dimer bond of (*C)₂(*CH)CH, on diamond(100)-(2×1), with one H on each dimer atom", "sort": "cleavage of a dimer bond", "process": "chemical etching, by neutral molecules or atoms in a vacuum, with no ions, light or solvent", "equation": "(*C)₂(*CH)CH + F₂(g) → (*C)₂CHF + *CHF", "notation": "A star marks an atom that is bound to the rest of the solid, a dot a dangling bond, and (g) one molecule or atom in the gas.", "surface": "diamond(100)-(2×1), with one H on each dimer atom.", "molecules": ["F₂, fluorine"], "series": [{"series": "A molecule breaks one of a surface atom's bonds (the proton's relay: none; the surface: diamond(100)-(2×1), with one H on each dimer atom; the site: 1; the bond: to *CH (a dimer bond); the atom's end groups: H; the atom's bonds to the solid: 3)", "what_changes": "the etchant", "here": "F₂"}, {"series": "A molecule breaks one of a surface atom's bonds (the etchant: F₂; the proton's relay: none; the surface: diamond(100)-(2×1), with one H on each dimer atom; the site: 1; the atom's end groups: H; the atom's bonds to the solid: 3; the kind of bond: one to the solid)", "what_changes": "the bond", "here": "to *CH (a dimer bond)"}, {"series": "A molecule breaks one of a surface atom's bonds (the etchant: F₂; the proton's relay: none; the atom's end groups: H; the atom's bonds to the solid: 3; the kind of bond: one to the solid)", "what_changes": "the surface and its site, and where an atom has unlike bonds the one that breaks", "here": "diamond(100)-(2×1), with one H on each dimer atom; site 1; (*C)₂(*CH)CH; bond to *CH (a dimer bond)"}], "method": {"slab": "The slab was cut from the bulk crystal, with 8 atomic layers and a back of H-ended dimers. The lowest 3 layers and their H are held. For this record DFT relaxed all but the 64 held atoms of the slab's 160 (C₁₂₈H₃₂), in a periodic cell of 10.06 by 10.06 Å at 90° (1.01 nm²) that is 22.5 Å high.", "dft": "Plane-wave PAW DFT, with a cutoff of 570 eV (around which the plane waves fade out), a 2×2 mesh of k-points shifted from Γ by 0.5 and 0.5 of a step, Gaussian smearing of 0.01 eV and a dipole correction. Each gas is one molecule in a box, at the same cutoff. Structures were converged on r²SCAN+rVV10's own forces, to 0.03 eV/Å unless a doubt says otherwise, by our optimiser, in which a learned potential only chooses the next point. Each energy is then a single point with a search for lower electronic states, magnetic ones included. The values in HSE06-D3(BJ), rev-vdW-DF2, RPBE and ωB97M-V are such single points on r²SCAN+rVV10's structures, and not those methods' own minima or saddles. RPBE has no dispersion term, so can put a state that dispersion binds, as it does a large adsorbed molecule, far too high.", "search": "Paths were searched with the potential PET-MAD (PET-MAD-S 1.6, learned from r²SCAN without spin), with D3(BJ) added. From 1 choice of reacting atoms it relaxed 80 poses with the bonds half made, tried to climb from 3 of them to saddles, and drove the bonds from 26 other starts, and found 0 paths. A path, or another reaction altogether, may exist. Beside those counts, a second search from 23 new starts, with another learned potential, offered DFT no further path. Paths that begin after some other reaction were refused. Products with no other broken bond were also sought from every side of the bond. A further try sought open lines along which to lead the etchant to the bond, but none looked promising in PET-MAD, so DFT followed none.", "zero_point_terms": "They are harmonic, from the vibrations of 10 atoms at and around the reacting bonds, with all the others held."}, "known_errors": ["Where 17 saddles from the same search were set against experiments, mostly for small molecules on silicon and metals, r²SCAN+rVV10's energy from the gas was off by 0.38 eV on average (70% of their mean size), and too low in 16. Against seven measured activation energies of eliminations from silanes, halodisilanes and germanes in the gas, r²SCAN+rVV10 with zero-point terms was off by 0.18 eV on average (8%), and missed our mark on the changes between like reactions (0.28 eV off, or about 100% of their mean size). On those molecules ωB97M-V (7%) and CCSD(T) (5%) met our marks. The highest step of one atom's removal didn't predict the measured activation energies of eight whole etches of Si and SiO₂, and missed our mark. Three of those, all by halogens or their atoms, had a stage for which no path to a stable product was found, and the other five were off by 0.8 eV on average (about 80%).", "In a random 44 steps with a whole barrier, a harder search from another seed moved that by a mean 0.04 eV (3%), and lowered no highest saddle by over 0.05 eV, but in two it found only a barrier 0.3 or 0.5 eV (5 or 48%) higher. Of eight with a partial or stray path, it lowered one by 1.05 eV (75% of those barriers' mean). Of 11 with no barrier, it gave a saddle in one. ", "Energies are electronic ones, extrapolated to no smearing, with no zero-point, thermal or entropy terms and no spin–orbit coupling. They hold for this slab and coverage, and the slab's size wasn't varied for this case."], "doubts": ["In this step both of the molecule's halves form new bonds. A step in which one atom is taken and the rest escapes as a radical wasn't searched, and may be easier."], "reacting_bonds": {"mechanism_searched": "The reacting C atom gains F, and the C atom from which it parts gains F.", "where_the_product's_search_began": "directly", "bonds_to_form": ["C113–F161", "C116–F162"], "bonds_to_break": ["F161–F162", "C113–C116"]}, "outcome": "No path for this step was found, so the barrier is unknown. The search ended thus: “The search with the potential found no path.” The product is the lowest that a separate search with the potential found, relaxed by DFT. That was the first search's, and a lower one was then found.", "values": [{"quantity": "barrier", "definition": "No path was found.", "eV": null}, {"quantity": "reaction energy", "definition": "The energy of the surface after the step less that of the reactants apart. It's negative where the step releases energy.", "eV": {"r²SCAN+rVV10": -2.32, "HSE06-D3(BJ)": -2.24, "rev-vdW-DF2": -2.02, "RPBE": -1.24, "ωB97M-V": -2.32}, "agreement": "The slab's 4 methods with dispersion agree on the sign, and span 0.30 eV, or 13% of r²SCAN+rVV10's value. RPBE, without dispersion, has the same sign as r²SCAN+rVV10.", "zero_point_term_to_add_eV": {"r²SCAN+rVV10": 0.18}}, {"quantity": "reaction energy to the lowest product found", "definition": "The same equation's energy, to the lowest product of a separate search over sites and conformers, which a learned potential proposed and DFT relaxed. No path to that product was calculated. This case's series take this value. Its route or site: directly. In it C113 is bonded to H145, F161, C102 and C98; C116 is bonded to H148, F162, C97 and C101; F161 is bonded to C113; F162 is bonded to C116.", "eV": {"r²SCAN+rVV10": -2.87, "HSE06-D3(BJ)": -2.74, "rev-vdW-DF2": -2.56, "RPBE": -1.75, "ωB97M-V": -2.86}, "agreement": "The slab's 4 methods with dispersion agree on the sign, and span 0.31 eV, or 11% of r²SCAN+rVV10's value. RPBE, without dispersion, has the same sign as r²SCAN+rVV10."}], "states": {"about": "All of these are r²SCAN+rVV10's, unless a key names another method. An atom's number is its place in the cell, and a bonded neighbour is any atom within about 1.3 times the sum of the covalent radii, which at a saddle can be a mere contact. Energies count from the surface before the step, with any arriving gas far away. Stiff vibrations are the harmonic ones above 1300 cm⁻¹, of the atoms around the reacting bonds alone. A slab's gap and edges are those of the whole thin slab at its k-points, surface states and underside included, so they aren't the material's own. Those points omit Γ, so they can overstate even the slab's gap, and serve only to compare states. Where a molecule has no bound empty level, its LUMO is a state of its box. The dipole is the whole cell's, and is positive where its positive end is on top.", "in_order": [{"state": "the surface before the step", "is": "a minimum", "lengths_Å": {"C113–C116": 1.62}, "stiff_vibrations_per_cm": [3018, 3032], "bonded_neighbours_Å": {"C113": "H145 1.09, C98 1.54, C102 1.54, C116 1.62", "C116": "H148 1.09, C97 1.54, C101 1.54, C113 1.62"}, "bader_charges_e": {"C113": 0.01, "C116": 0.01}, "gap_eV": {"r²SCAN+rVV10": 4.38, "HSE06-D3(BJ)": 4.71}, "band_edges_from_the_vacuum_eV": {"r²SCAN+rVV10": {"highest_filled": -4.65, "lowest_empty": -0.27}, "HSE06-D3(BJ)": {"highest_filled": -5.1, "lowest_empty": -0.39}}, "dipole_e_Å": 0.0}, {"state": "the arriving gas", "is": "a molecule of F₂", "lengths_Å": {"F161–F162": 1.4}, "bonded_neighbours_Å": {"F161": "F162 1.40", "F162": "F161 1.40"}, "bader_charges_e": {"F161": 0.0, "F162": 0.0}, "homo_lumo_gap_eV": {"r²SCAN+rVV10": 4.73, "HSE06-D3(BJ)": 7.19}}, {"state": "the surface after the step", "is": "a minimum", "energy_eV": -2.32, "lengths_Å": {"C113–F161": 1.4, "C116–F162": 1.39, "F161–F162": 2.17, "C113–C116": 2.89}, "stiff_vibrations_per_cm": [1322, 1335, 1543, 1555, 3471, 3501], "bonded_neighbours_Å": {"C113": "H145 1.05, F161 1.40, C102 1.53, C98 1.53", "C116": "H148 1.05, F162 1.39, C97 1.53, C101 1.53", "F161": "C113 1.40", "F162": "C116 1.39"}, "bader_charges_e": {"C113": 0.52, "C116": 0.53, "F161": -0.66, "F162": -0.67, "sum over the atoms from the gas": -1.33}, "gap_eV": {"r²SCAN+rVV10": 4.39, "HSE06-D3(BJ)": 4.73}, "band_edges_from_the_vacuum_eV": {"r²SCAN+rVV10": {"highest_filled": -5.28, "lowest_empty": -0.89}, "HSE06-D3(BJ)": {"highest_filled": -5.76, "lowest_empty": -1.04}}, "dipole_e_Å": -0.35}]}, "structures": {"about": "Positions in Å of the reacting groups and the atoms that hold them, with the vacuum along +z. The minima and saddles are r²SCAN+rVV10's. The slab is periodic in its plane, so two bonded atoms may be printed a cell apart.", "the surface before the step": "C97 6.29 6.40 12.29; C98 6.29 8.74 12.31; C101 8.80 6.40 12.29; C102 8.80 8.74 12.31; C113 7.55 8.38 13.12; C116 7.55 6.75 13.10; H145 7.55 8.79 14.13; H148 7.55 6.31 14.10", "the surface after the step": "C97 6.28 6.36 12.31; C98 6.28 8.78 12.34; C101 8.81 6.36 12.31; C102 8.81 8.78 12.34; C113 7.55 9.02 13.17; C116 7.55 6.13 13.15; H145 7.55 10.07 13.29; H148 7.55 5.09 13.32; F161 7.55 8.70 14.53; F162 7.55 6.53 14.48"}, "run_times": ["search for the step's paths with the learned potential PET-MAD and D3(BJ), 2 runs (162 atoms): 1,891 to 8,475 s each on 16 vCPUs (AMD EPYC).", "starts for a second search with the learned potential PET-MAD and D3(BJ), 2 runs (162 atoms): 214 to 551 s each on 8 vCPUs (AMD EPYC, Intel Xeon).", "searches for saddles and their ends with a learned potential, and not DFT, 2 runs (162 atoms): 102 to 263 s each on one shared H100.", "search for the lowest product with the learned potential PET-MAD and D3(BJ) (162 atoms): 255 s on 16 vCPUs (Intel Xeon).", "r²SCAN+rVV10 relaxation, with the learned potential PET-MAD choosing the steps, 6 runs (160 to 162 atoms): 40 to 406 s each on 16 vCPUs (AMD EPYC, Intel Xeon).", "r²SCAN+rVV10 single point, with a search for lower electronic states, 10 runs (160 to 162 atoms): 102 to 1,022 s each on 16 vCPUs (AMD EPYC, Intel Xeon, Intel Xeon 6975P-C).", "r²SCAN+rVV10 relaxation of a molecule in the DFT code, with the learned potential PET-MAD choosing the steps (2 atoms): 16 s on 8 vCPUs (AMD EPYC).", "r²SCAN+rVV10 single point of a molecule in the DFT code, with a search for lower electronic states (2 atoms): 18 s on 8 vCPUs (AMD EPYC).", "rev-vdW-DF2 single point of a molecule in the DFT code, with a search for lower electronic states (2 atoms): 8 s on 8 vCPUs (AMD EPYC).", "RPBE single point of a molecule in the DFT code, with a search for lower electronic states (2 atoms): 5 s on 8 vCPUs (AMD EPYC).", "HSE06-D3(BJ) single point of a molecule in the DFT code, with a search for lower electronic states (2 atoms): 14 s on 8 vCPUs (AMD EPYC).", "ωB97M-V single point of a molecule in the DFT code, with a search for lower electronic states (2 atoms): 33 s on 8 vCPUs (AMD EPYC).", "rev-vdW-DF2 single point, with a search for lower electronic states, 5 runs (160 to 162 atoms): 58 to 300 s each on 16 vCPUs (AMD EPYC, Intel Xeon).", "RPBE single point, with a search for lower electronic states, 5 runs (160 to 162 atoms): 64 to 183 s each on 16 vCPUs (AMD EPYC, Intel Xeon, Intel Xeon 6975P-C).", "HSE06-D3(BJ) single point, with a search for lower electronic states, 5 runs (160 to 162 atoms): 20 to 30 s each on one H100.", "ωB97M-V single point, with a search for lower electronic states, 3 runs (160 to 162 atoms): 42 to 47 s each on one H100.", "r²SCAN+rVV10 force constants by finite differences in the DFT code, 4 runs (160 to 162 atoms): 600 to 3,969 s each on 16 vCPUs (Intel Xeon).", "r²SCAN+rVV10 force constants by finite differences in the DFT code (2 atoms): 20 s on 8 vCPUs (AMD EPYC).", "single points on a second search's paths with the learned potential PET-MAD and D3(BJ) (162 atoms): 81 s on 4 vCPUs (Intel Xeon).", "r²SCAN+rVV10 search for saddles and their ends in the DFT code, with the learned potential PET-MAD choosing the steps, 2 runs (162 atoms): 1,526 to 1,648 s each on 16 vCPUs (Intel Xeon).", "search for open lines to the bond with the learned potential PET-MAD and D3(BJ) (162 atoms): 1,520 s on 16 vCPUs (Intel Xeon).", "search for an intact product with the learned potential PET-MAD and D3(BJ) (162 atoms): 480 s on 16 vCPUs (Intel Xeon)."]}